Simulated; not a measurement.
{"formula": "ZrTiN2", "space_group": "R-3m", "property": "surface energy and work function", "of": {"face": "(1 0 -1 1)", "termination": "half a plane of Zr, with N at 0.65 Å beneath it as cut"}, "method": {"name": "r²SCAN on a slab", "program": "dft", "known_error": "In our r²SCAN tests, work functions were 0.2 eV too low on average and up to 0.7 (37 faces of 16 crystals), and five elements' mean surface energies within 21% of measurement; compounds' are untested."}, "notes": ["The surface stress is rough: in our test on one face of a metal, it went from 0.8 to 1.9 N/m with the mesh and the thickness.", "The cut leaves half of one plane on each side, and a face that ends in a whole plane can have very different values.", "The slab is bare and stoichiometric. A learned potential (PET-OMat) chose its cut and starting positions, from which r²SCAN relaxed it. A reconstruction may have been missed, and no other thickness was tried."], "caution": "The crystal's structure or ground state is in some doubt; see the notes after the results.", "values": {"surface_energy_J_per_m2": 2.43, "work_function_eV": 2.75, "tensile_surface_stress_averaged_over_directions_N_per_m": 1.6, "outer_atoms_move_out_from_slab_middle_A": {"Zr": -0.08}}, "structure": {"cell": {"a": 3.129, "c": 15.261}, "sites": [["Zr", "3a", 0, 0, 0], ["Ti", "3b", 0, 0, 0.5], ["N", "6c", 0, 0, 0.2445]], "relaxed_in": "r²SCAN", "starting_structure": "a calculated one from the Materials Project", "slab": {"atoms": 48, "thickness_A": 16.0, "surface_cell": {"a": 5.4, "b": 6.26, "gamma": 73.2}}}, "ground_state": {"method": "r²SCAN", "program": "dft", "energy_above_hull_meV_per_atom": 60, "magnetic_order": "none"}, "notes_on_the_results": {"notes": ["The cut breaks 18.6 Zr–N (2.26 Å), 18.6 Zr–Ti (3.12 Å), 18.6 Zr–Zr (3.13 Å), 12.4 Ti–N (2.16 Å) and 12.4 Ti–Ti (3.13 Å) bonds per nm², for the two new faces together.", "Another cut of this face gives 2.42 J/m², as the mean of its two sides.", "Another cut of this face gives 2.37 J/m².", "The remaining notes are on the crystal's structure and ground state.", "Learned potentials relaxed some other structures of this formula and put them higher, and DFT didn't calculate them, so one may still be lower."]}, "run_times": {"this_property": ["The learned potential PET-OMat, first guess at the structure, which DFT may not use (4 atoms): 10 s on 4 vCPUs (AMD EPYC).", "The learned potential PET-OMat, screening and relaxations of candidate slabs, 3 runs (at most 112 atoms): from 27 s (1 face) to 56 s (12 faces) on 16 vCPUs (Intel Xeon), summing to 1.9 min.", "r²SCAN relaxation in a fixed cell (28 atoms, 72 k-points, cell with vacuum, 6 steps): 25 s on 16 vCPUs (AMD EPYC).", "r²SCAN single point (28 atoms, 162 k-points, cell with vacuum): 21 s on 16 vCPUs (AMD EPYC).", "r²SCAN single point (4 atoms, 4,860 k-points): 37 s on 4 vCPUs (Intel Xeon 6975P-C).", "r²SCAN relaxation in a fixed cell, 5 runs (cell with vacuum, 6 steps): from 28 s (24 atoms, 84 k-points) to 2.0 min (48 atoms, 42 k-points) on 16 vCPUs, summing to 6.1 min.", "r²SCAN single point, 7 runs: from 22 s (8 atoms, 2,340 k-points) to 98 s (24 atoms, 198 k-points, cell with vacuum) on 16 vCPUs, summing to 6.0 min.", "r²SCAN single point (4 atoms, 4,950 k-points): 63 s on 4 vCPUs (Intel Xeon).", "Together these used 4.1 vCPU-hours.", "These runs were for 6 cuts of its faces together."]}}